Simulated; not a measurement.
{"formula": "Sc6Ru7Ga16", "space_group": "Fm-3m", "property": "pair of antisites", "of": {"defect": "Ga and Sc on each other's sites", "ends_as": "another defect, in which an exchanged atom lies far from the site that it was given", "charge": 0}, "method": {"name": "r²SCAN supercell, relaxed in a fixed cell", "program": "dft", "known_error": "It wasn't checked against measurement; in our tests larger cells changed it by up to 0.52 eV, and may change it by more where the two atoms aren't neighbours or leave their sites."}, "notes": ["Two nearby atoms of unlike elements, from among Ga, Ru and Sc, were exchanged in a supercell of 58 atoms that repeats every 8.7 Å, and all atoms were relaxed in the fixed cell.", "An element's sites are numbered in the order in which the structure lists them."], "values": {"energy_to_exchange_two_nearby_atoms_eV": -0.2}, "structure": {"cell": {"a": 12.328}, "sites": [["Sc", "24e", 0.2741, 0, 0], ["Ru", "4a", 0, 0, 0], ["Ru", "24d", 0, 0.25, 0.25], ["Ga", "32f", 0.125, 0.125, 0.125], ["Ga", "32f", 0.3455, 0.3455, 0.3455]], "relaxed_in": "r²SCAN", "starting_structure": "a calculated one from the Materials Project"}, "ground_state": {"method": "r²SCAN", "program": "dft", "energy_above_hull_meV_per_atom": 46, "magnetic_order": "none"}, "notes_on_the_results": {"notes": ["The cheapest pair is Ga1–Sc (2.85 Å), whose exchange takes −0.20 eV. Since that is below zero, the crystal is lower with some atoms exchanged than in this order.", "The exchanged Ga ends 2.6 Å from the site that it was given, so the energy is that of what the swap turns into, and not of a plain pair of antisites. The distances that shorten by 0.4 Å or more, to under 3.6 Å, are 4 Ga–Sc from 3.94 to 2.84 Å, 1 Ga–Sc from 5.57 to 2.99 Å, 3 Ga–Ga from 3.81 to 3.30 Å, 2 Ga–Ga from 5.41 to 3.37 Å, 1 Ga–Ga from 3.81 to 3.39 Å and 2 Ga–Ga from 5.41 to 3.47 Å. One Ga atom moves by 2.6 Å.", "A learned potential (PET-OMat) gave DFT its first guesses, and found no other low minimum by pushing the atoms around this pair, leaving aside any in which it goes back. Also relaxed: Ga1–Ru1 (2.67 Å), 0.36 eV higher; Ga2–Sc (2.83 Å), 0.72 eV higher. That comparison is only on the relaxation's coarser k-points. Further pairs were relaxed only with that potential, which puts Ga1–Ru2 (2.67 Å), Ga2–Ru1 (5.04 Å), Ga2–Ru2 (2.53 Å) and 2 more higher, though it can misrank them."]}, "run_times": {"this_property": ["The learned potential PET-OMat, relaxations of a supercell with an antisite pair (58 atoms, 8 defect positions): 60 s on 16 vCPUs (AMD EPYC).", "r²SCAN relaxation in a fixed cell, 4 runs (58 atoms, 25 k-points): from 75 s to 83 s (both of those: 5 steps) on 16 vCPUs (AMD EPYC), summing to 5.3 min.", "r²SCAN single point, 9 runs: from 25 s (29 atoms, 400 k-points) to 6.7 min (58 atoms, 200 k-points) on 16 vCPUs (AMD EPYC), summing to 33 min.", "r²SCAN single point (29 atoms, 50 k-points): 23 s on 4 vCPUs (AMD EPYC).", "Together these used 10 vCPU-hours.", "Its runs, timed or not, include those on the perfect crystal."]}}